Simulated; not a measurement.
{"formula": "MgAu5Al", "space_group": "P4/mmm", "property": "core-level shift in X-ray photoemission", "of": {"line": "Al 2p", "reference": "aluminium, in space group 225"}, "method": {"name": "r²SCAN without spin–orbit coupling, with a core electron lifted to the Fermi level on one atom in a supercell of 28 atoms, and the valence electrons relaxed (ΔSCF). Our own script subtracts the reference crystal's result", "program": "VASP 6.6.1", "known_error": "In our tests on 43 lines of metals it missed the measured shifts by 0.3 eV on average, and Pd's and Pt's in intermetallics were about 0.6 too high."}, "notes": ["A positive shift is a higher binding energy than the reference's. The initial-state part is from the level's depth in the ground state, and the screening part is positive where the hole is screened less well than in the reference. Satellites, vibrations and surfaces are left out.", "The level's depth is from the crystal's own cell, and the screening part from two runs of the supercell with the same settings, with the hole and without. There the hole's atom is a species of its own, and the others may have softer PAW files.", "The reference was calculated at its measured structure."], "structure": {"cell": {"a": 4.235, "c": 6.945}, "sites": [["Mg", "1a", 0, 0, 0], ["Au", "1c", 0.5, 0.5, 0], ["Au", "4i", 0, 0.5, 0.2847], ["Al", "1d", 0.5, 0.5, 0.5]], "relaxed_in": "r²SCAN", "starting_structure": "a guess, made by putting other elements into another crystal's structure, and relaxing or resizing it with learned potentials"}, "values": {"binding_energy_from_the_fermi_level_eV": 72.91, "binding_energy_shift_eV": 0.21, "initial_state_part_eV": -0.07, "screening_part_eV": 0.28, "counted_from": "the Fermi level", "reference_counted_from": "the Fermi level"}, "ground_state": {"method": "r²SCAN", "program": "our DFT code", "energy_above_hull_meV_per_atom": 5, "magnetic_order": "none"}, "run_times": {"this_property": ["VASP, r²SCAN ground state with its core levels, 2 runs: 12 s (1 atom, 23×23×23 k-mesh) and 88 s (7 atoms, 720 k-points) on 16 vCPUs (AMD EPYC).", "VASP, r²SCAN ΔSCF core-level binding energy from a ground state and a core-hole run, 2 runs: 77 s (27 atoms, 4×4×4 k-mesh) and 3.2 min (28 atoms, 75 k-points) on 16 vCPUs.", "Together these used 98 vCPU-minutes.", "Its runs, timed or not, include those on its reference."]}}